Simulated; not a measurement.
{"material": "amorphous Ga₇₈Sn₂₂ oxide", "family": "amorphous oxide semiconductors", "design": {"base": "Ga", "second": "Sn", "second_percent": 22, "third": null, "third_percent": 0, "fourth": null, "fourth_percent": 0}, "nominal_atomic_percent": {"Ga": 29.89, "O": 61.69, "Sn": 8.43}, "method": "One cell of this glass, which learned potentials quenched from the melt and DFT then relaxed. One cell's values scatter about the glass's. Springs kept the hot anions from pairing. So fast a quench leaves more disorder than a real glass has, and the composition may really crystallise or unmix. VASP then calculated the cells in r²SCAN+rVV10 at one k-point, without spin. A cell counts as relaxed if no force is over 0.15 eV/Å. A learned potential proposes how the ions follow a strain or a field, and directions in which it slides are pinned. That can leave one cell's modulus a fifth too high. The moduli are Voigt's averages, an upper bound. Neighbours are counted within 1.32 times the cation's usual distance to its three nearest anions, and their means are over the cations. The mean bond length averages each kind of bond's median. The formation energy is from the elements' crystals and molecules, whose runs had their own cutoff and k-meshes, with no correction. The electrons' responses are plain r²SCAN's. The spectrum is of independent electrons on a finer mesh, with the empty bands raised by HSE06's shift. Tauc's line is fitted where α is 30,000 to 200,000 per cm, and no gap is given where it ends well below the cells' lowest transitions. The index is at 633 nm, from ε∞ in a finite field, with that spectrum's dispersion.", "check_against_measurements": {"summary": "Against measurements on dense films and bulk glasses of oxides and oxynitrides, this method's mean error, and its root-mean-square error in a change, were: density 1% low and 5% (45 cases); Young's modulus 18% low and 21% (29 cases); index 1% high and 3% (34 cases); dielectric constant κ 3% low and 37% (76 cases); Tauc gap 13% low and 23% (31 cases, and 1 with no value). Over amorphous materials of all sorts, they were 1% high and 2% for 50 bond lengths, and 1% high and 13% for 53 coordination numbers. No formation energy or thermal conductivity was compared.", "properties": {"density": {"bar": "met", "least_change_taken_as_resolved": "12%"}, "Young's modulus": {"bar": "missed, with an error in a change of 21% (23% among films), against a bar of 11% and 64% for predicting no change", "least_change_taken_as_resolved": "26%"}, "refractive index": {"bar": "missed, with an error in a change of 4.1% among films, against a bar of 3.5% and 19% for predicting no change", "least_change_taken_as_resolved": "7%"}, "dielectric constant κ": {"bar": "missed, with an error in a change of 37% (45% among films), against a bar of 15% and 90% for predicting no change", "least_change_taken_as_resolved": "57%"}, "mean bond length": {"bar": "missed, with an error in a change of 2.7% among films, against a bar of 2% and 22% for predicting no change", "least_change_taken_as_resolved": "4%"}, "mean coordination number": {"bar": "missed, with an error in a change of 13% (15% among films), against a bar of 10% and 69% for predicting no change", "least_change_taken_as_resolved": "17%"}}}, "atoms_in_the_cell": {"Ga": 30, "O": 63, "Sn": 9}, "density_g_per_cm3": 5.632, "youngs_modulus_gpa": 141.879, "mean_coordination": 4.949, "mean_bond_length_angstrom": 1.943, "formation_energy_ev_per_atom": -1.939, "static_dielectric_constant": 11.193, "refractive_index": 1.941, "bulk_modulus_gpa": 125.218, "shear_modulus_gpa": 54.105, "electronic_dielectric_constant": 3.638, "hse06_gap_between_levels_at_gamma_ev": 2.914, "failures": [], "structure_from_the_learned_potential": {"cubic_cell_side_angstrom": 10.715, "positions_angstrom": {"Ga": [[10.569, 10.526, 5.901], [1.602, 9.332, 8.213], [2.454, 1.325, 9.604], [2.971, 4.089, 0.317], [10.259, 1.501, 3.854], [1.655, 1.006, 1.677], [5.145, 10.273, 5.627], [1.081, 8.729, 3.412], [6.943, 5.974, 1.149], [5.506, 1.879, 0.24], [5.357, 3.168, 5.664], [4.655, 7.933, 0.073], [4.794, 7.46, 7.579], [5.467, 3.675, 2.781], [7.374, 1.273, 4.458], [9.215, 10.389, 8.74], [10.661, 5.398, 10.633], [1.962, 3.768, 3.192], [5.762, 6.29, 4.823], [6.638, 9.869, 10.547], [8.178, 4.334, 6.194], [2.201, 6.609, 8.904], [1.72, 9.003, 0.713], [3.076, 3.624, 7.501], [8.396, 3.522, 9.915], [10.683, 4.589, 5.048], [2.766, 1.321, 4.805], [10.623, 2.957, 8.073], [8.802, 0.816, 1.311], [4.607, 10.551, 8.352]], "O": [[3.125, 7.846, 1.113], [2.586, 4.949, 1.949], [0.097, 10.32, 7.696], [3.969, 7.074, 9.165], [3.451, 2.747, 5.771], [7.304, 2.404, 5.963], [6.856, 0.738, 0.797], [9.972, 5.261, 1.562], [0.94, 1.046, 5.08], [7.636, 3.851, 7.983], [8.918, 2.682, 0.749], [5.799, 8.991, 1.339], [6.509, 10.328, 4.377], [0.168, 6.423, 5.478], [6.294, 6.484, 8.147], [8.722, 6.032, 7.003], [10.56, 0.896, 2.143], [5.126, 9.143, 7.073], [4.957, 3.679, 7.399], [1.704, 5.428, 10.235], [1.776, 0.025, 0.051], [8.888, 8.585, 7.555], [1.719, 2.548, 8.28], [8.458, 9.764, 2.212], [2.051, 7.832, 7.236], [5.691, 2.332, 4.01], [7.514, 7.635, 4.77], [5.148, 6.282, 0.94], [7.961, 7.211, 2.008], [10.04, 4.17, 9.365], [2.769, 10.707, 8.159], [7.056, 4.451, 2.189], [8.92, 4.74, 4.412], [7.342, 10.676, 8.789], [10.051, 3.555, 6.444], [5.469, 0.927, 7.02], [3.979, 4.258, 9.526], [1.441, 8.259, 9.686], [9.483, 10.201, 10.575], [0.104, 3.302, 3.458], [2.016, 2.495, 0.378], [5.25, 7.608, 3.599], [7.588, 8.265, 10.204], [3.513, 10.439, 4.984], [1.836, 4.677, 4.776], [5.057, 9.393, 9.716], [4.664, 3.126, 1.25], [2.329, 7.373, 3.887], [10.617, 8.95, 4.889], [0.298, 8.18, 1.731], [4.344, 1.259, 9.686], [9.756, 6.953, 10.055], [6.589, 2.751, 9.711], [9.234, 1.677, 8.469], [8.42, 1.969, 3.107], [7.44, 5.279, 10.176], [4.63, 5.099, 3.643], [9.128, 0.616, 5.112], [2.554, 2.04, 3.066], [2.011, 9.983, 2.477], [2.214, 5.282, 7.435], [4.295, 6.577, 6.028], [6.461, 4.771, 5.502]], "Sn": [[2.236, 6.471, 5.741], [9.248, 7.558, 5.766], [8.977, 3.878, 2.511], [3.741, 6.596, 2.553], [5.836, 4.63, 8.905], [7.176, 1.76, 7.877], [6.876, 8.742, 3.037], [9.221, 8.357, 0.84], [8.203, 7.017, 8.713]]}}, "structure_relaxed_by_dft": {"cubic_cell_side_angstrom": 10.711, "positions_angstrom": {"Ga": [[10.561, 10.525, 5.91], [1.61, 9.33, 8.215], [2.447, 1.323, 9.588], [2.968, 4.09, 0.32], [10.248, 1.497, 3.858], [1.656, 1.009, 1.668], [5.139, 10.261, 5.617], [1.085, 8.73, 3.416], [6.941, 5.965, 1.156], [5.501, 1.882, 0.246], [5.363, 3.163, 5.659], [4.658, 7.925, 0.08], [4.792, 7.463, 7.578], [5.46, 3.671, 2.785], [7.368, 1.268, 4.458], [9.197, 10.385, 8.732], [10.659, 5.405, 10.627], [1.979, 3.764, 3.199], [5.766, 6.294, 4.827], [6.626, 9.87, 10.537], [8.182, 4.328, 6.185], [2.207, 6.599, 8.904], [1.718, 8.995, 0.716], [3.088, 3.624, 7.508], [8.397, 3.527, 9.912], [10.69, 4.589, 5.04], [2.765, 1.313, 4.81], [10.618, 2.958, 8.065], [8.802, 0.816, 1.31], [4.615, 10.56, 8.337]], "O": [[3.121, 7.835, 1.117], [2.583, 4.956, 1.954], [0.097, 10.311, 7.708], [3.986, 7.048, 9.172], [3.452, 2.747, 5.774], [7.315, 2.409, 5.96], [6.857, 0.743, 0.801], [9.945, 5.271, 1.554], [0.934, 1.049, 5.089], [7.636, 3.861, 7.984], [8.922, 2.683, 0.751], [5.798, 8.981, 1.339], [6.5, 10.317, 4.36], [0.173, 6.428, 5.489], [6.301, 6.482, 8.133], [8.728, 6.035, 7.004], [10.558, 0.882, 2.145], [5.155, 9.143, 7.07], [4.978, 3.672, 7.402], [1.711, 5.422, 10.244], [1.752, 0.018, 0.028], [8.864, 8.594, 7.55], [1.716, 2.547, 8.275], [8.452, 9.762, 2.219], [2.084, 7.841, 7.225], [5.686, 2.31, 4.002], [7.509, 7.628, 4.774], [5.141, 6.26, 0.948], [7.954, 7.21, 2.017], [10.043, 4.18, 9.352], [2.773, 0.002, 8.136], [7.056, 4.435, 2.193], [8.919, 4.756, 4.403], [7.316, 10.683, 8.786], [10.047, 3.547, 6.429], [5.472, 0.943, 6.995], [3.965, 4.252, 9.506], [1.449, 8.242, 9.682], [9.464, 10.197, 10.57], [0.111, 3.306, 3.451], [2.013, 2.489, 0.381], [5.243, 7.607, 3.592], [7.577, 8.258, 10.196], [3.491, 10.41, 4.989], [1.855, 4.68, 4.785], [5.03, 9.395, 9.713], [4.652, 3.144, 1.242], [2.327, 7.367, 3.889], [10.604, 8.947, 4.885], [0.288, 8.175, 1.737], [4.345, 1.27, 9.673], [9.759, 6.965, 10.043], [6.584, 2.761, 9.713], [9.223, 1.675, 8.457], [8.423, 1.974, 3.113], [7.447, 5.288, 10.173], [4.624, 5.094, 3.651], [9.106, 0.602, 5.128], [2.565, 2.03, 3.067], [2.022, 9.981, 2.47], [2.215, 5.281, 7.436], [4.296, 6.573, 6.026], [6.465, 4.763, 5.486]], "Sn": [[2.239, 6.473, 5.744], [9.245, 7.56, 5.769], [8.979, 3.879, 2.514], [3.735, 6.591, 2.56], [5.83, 4.641, 8.91], [7.165, 1.778, 7.877], [6.869, 8.738, 3.038], [9.212, 8.357, 0.844], [8.201, 7.009, 8.713]]}}, "run_times": ["melt and quench on the learned potential PET-MAD-S 1.6 (with VASP's single points, to correct its pressure), 6 runs (99 to 102 atoms): 1,742 to 4,107 s each on 16 vCPUs (AMD EPYC, Intel Xeon).", "r²SCAN+rVV10 relaxation in VASP, 6 runs (99 to 102 atoms): 657 to 1,339 s each on 16 vCPUs (AMD EPYC, Intel Xeon).", "r²SCAN response to a field in VASP, 4 runs (99 to 102 atoms): 1,254 to 4,072 s each on 16 vCPUs (AMD EPYC, Intel Xeon).", "r²SCAN+rVV10 force constants in VASP, 4 runs (99 to 102 atoms): 1,275 to 2,146 s each on 16 vCPUs (AMD EPYC, Intel Xeon).", "r²SCAN+rVV10 elastic constants in VASP, 6 runs (99 to 102 atoms): 1,861 to 4,607 s each on 16 vCPUs (AMD EPYC, Intel Xeon).", "HSE06 levels in VASP, 4 runs (99 to 102 atoms): 264 to 393 s each on 16 vCPUs (AMD EPYC).", "r²SCAN optical spectrum in VASP, 4 runs (99 to 102 atoms): 1,389 to 3,119 s each on 16 vCPUs (AMD EPYC, Intel Xeon)."]}